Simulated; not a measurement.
{"property": "hyperfine couplings of a paramagnetic defect, as ESR and ENDOR would see them", "host": "crystalline InGaZnO₄, with Ga and Zn ordered in rows", "formula": "InGaZnO4", "defect": "an interstitial N", "symbol": "N_i", "charge": 0, "spin_S": "1/2", "method": "Every coupling is calculated by DFT, and not measured, in the plane-wave PAW program VASP 6.6.1 (a patched build), with the tensors as in Szász, Hornos, Marsman and Gali (Phys. Rev. B 88, 075202). Each is under its method's name: the screened hybrid HSE06; DD-PBE0, an unscreened hybrid with a share of 1/ε∞ = 0.247 of exact exchange (with ε∞ from r²SCAN in our DFT code); the meta-GGA r²SCAN; or the GGA PBEsol. With less exact exchange a trapped carrier tends to spread further. The cell has 168 sites, on r²SCAN's lattice from our DFT code, with one mean-value k-point, a cutoff of 405 eV and the PAW files Ga_d_GW, In_d, N, O and Zn_GW. The starting structure and the spin came from an earlier search over sites, shapes and spins, in r²SCAN and HSE06 in our DFT code. HSE06 relaxed it at that spin, aiming at forces under 0.05 eV/Å. Each method was then made self-consistent at that one structure and spin, from HSE06's orbitals. To show the one k-point's error, which is probably smaller in the hybrids, PBEsol was also run on a 2×2×2 Monkhorst–Pack mesh. The contact term includes VASP's perturbative term for the core's polarisation at N and O, which VASP finds with a GGA's potential in every method. It leaves out the frozen core's polarisation at Ga, In and Zn. The calculation is scalar-relativistic, with no spin–orbit coupling, and so has no g shift and no orbital term. It has no vibrations either. Nuclear spins, moments and abundances are from EasySpin's table, after Stone (IAEA INDC(NDS)-0658 and 0650). For Zn the quadrupole moment is from Stone's later table (INDC(NDS)-0833).", "lab_check": "For nuclei other than transition-metal guests' own, the method passed its check against 73 measured couplings of 45 centres: HSE06's median error in a coupling's size was 7%, with 65 within 30%. DD-PBE0's was 7%, r²SCAN's 10% and PBEsol's 19%. HSE06's median error in 16 measured quadrupole couplings' sizes was 8%, and 58 of 71 centres had the point group of their source's model. Signs weren't checked, and many of the measured values were read from abstracts or from others' tables. Another 8 measured centres have no finished calculation.", "known_error": "In tests in HSE06 on a few centres, the largest coupling of the atom with the most spin changed by up to 7% in a cell twice as large (5 centres, in SiC, AlN, Si₃N₄ and HfO₂), by up to 3% with a higher cutoff and finer grids (9 centres), and by under 1% when relaxed further (10). In the first two of those tests, weaker couplings changed by up to 11% and 6%. All of those were at the Γ point. For five more centres in smaller cells of InGaZnO₄, In₂O₃ and ZnO, three of them at a mean-value point, the higher cutoff and finer grids changed none by over 4%. In narrower gaps the spin reaches further, and the errors are larger: for Se⁺ in Si, in PBEsol, 512 sites on a mesh changed the nearest Si's coupling by about 20%, and a weaker one by over a factor of two. Each PAW file was tested on a few small radicals or free ions, against all-electron X2C in PySCF in the same functional, with the coupling's operator by our own code. Each isotope below has VASP's error in a for the worst test with s-like spin, and for the worst with pure p or d spin, whose a comes from polarisation alone, where there was such a test. Those errors are percentages of the all-electron HSE06 value, and a positive one lies on the side away from zero. With p or d spin, much of r²SCAN's and PBEsol's difference from HSE06 in a is this error in the core's treatment, so b and the atoms' spins compare the functionals more fairly. The field gradients weren't tested in that way. Quadrupole couplings of B, Zn, Ga, Ge and In may be somewhat off. Searching 47 defects again, with three times the random moves, found a state that was over 0.1 eV lower at 5 of their 154 stable charges (3%), all in oxides.", "definitions": "Couplings are for H = S·A·I, with the state's whole spin S, and include the sign of the isotope's magnetic moment. The isotropic part a is the contact term. The axial part b is half of the dipolar principal value of largest size, so an axial tensor has a + 2b along its axis and a − b across it. At g = 2, 28.0 MHz splits a line by 1 mT. Vzz is the electric field gradient's principal value of largest size, and η is |Vxx − Vyy|/|Vzz|. In the methods other than HSE06, b and Vzz are from the principal values whose axes lie nearest to HSE06's. An atom's spin is the net spin, in electrons, of all the space that is nearer to it than to any other atom, so a vacancy's is shared among its neighbours. The parts by angular momentum are those within its PAW sphere, which misses much of a diffuse orbital and can take in some of a neighbour's. Places are in Å from the defect's middle. They and the axes are in the Cartesian frame of the primitive cell below. A small v is a vacancy.", "structure_in_HSE06": {"in_words": "One N lies 0.66 Å from a 4-fold site of O, with 1 O at 1.34 Å, 1 Ga at 1.91 Å and 1 In at 2.18 Å. Of the host's other atoms, these have drawn apart: O–Ga from 1.94 to 2.54 Å.", "atoms_as_element_x_y_z_spin": ["N 0.00 0.00 0.00 0.75", "O 1.06 0.62 -0.53 0.18", "Ga 0.34 0.20 1.87 0.00", "In -1.29 -0.74 -1.60 0.00", "O -1.33 -0.75 2.09 0.00", "O 2.04 -0.71 1.85 0.01", "O 0.40 2.13 1.85 0.01", "In 2.23 -0.69 -1.77 0.01", "In 0.51 2.29 -1.76 0.01", "O -1.26 -2.66 -0.55 0.00", "O -2.94 0.24 -0.54 0.00"]}, "spin_on_all_atoms_by_element": {"HSE06": {"Ga": 0.0, "In": 0.01, "N": 0.75, "O": 0.23, "Zn": 0.0}, "DD-PBE0": {"Ga": 0.0, "In": 0.01, "N": 0.75, "O": 0.23, "Zn": 0.0}, "r²SCAN": {"Ga": 0.0, "In": 0.02, "N": 0.74, "O": 0.24, "Zn": 0.0}, "PBEsol": {"Ga": 0.0, "In": 0.02, "N": 0.69, "O": 0.28, "Zn": 0.01}, "PBEsol on the mesh": {"Ga": 0.0, "In": 0.02, "N": 0.69, "O": 0.28, "Zn": 0.01}}, "isotopes": {"¹⁴N": {"I": "1", "γ/2π_MHz/T": 3.078, "Q_barn": 0.02044, "natural_abundance_percent": 99.632, "tests_on_radicals": {"with s-like spin": {"all_electron_a_in_HSE06_MHz": 127, "VASP's_error_percent": {"HSE06": 2, "r²SCAN": 13, "PBEsol": 5}}, "with pure p spin": {"all_electron_a_in_HSE06_MHz": 26.2, "VASP's_error_percent": {"HSE06": 6, "r²SCAN": 67, "PBEsol": 22}}, "VASP's_error_in_b_in_HSE06_percent": 3}}, "¹¹⁵In": {"I": "9/2", "γ/2π_MHz/T": 9.386, "Q_barn": 0.77, "natural_abundance_percent": 95.71, "tests_on_radicals": {"with s-like spin": {"all_electron_a_in_HSE06_MHz": 3007, "VASP's_error_percent": {"HSE06": -3, "r²SCAN": 0, "PBEsol": 1}}, "with pure p spin": {"all_electron_a_in_HSE06_MHz": -489, "VASP's_error_percent": {"HSE06": -3, "r²SCAN": 2, "PBEsol": -2}}, "VASP's_error_in_b_in_HSE06_percent": 0}}, "⁶⁹Ga": {"I": "3/2", "γ/2π_MHz/T": 10.248, "Q_barn": 0.171, "natural_abundance_percent": 60.108, "tests_on_radicals": {"with s-like spin": {"all_electron_a_in_HSE06_MHz": 1783, "VASP's_error_percent": {"HSE06": -1, "r²SCAN": -3, "PBEsol": 0}}, "with pure p spin": {"all_electron_a_in_HSE06_MHz": -310, "VASP's_error_percent": {"HSE06": 22, "r²SCAN": 31, "PBEsol": 5}}, "VASP's_error_in_b_in_HSE06_percent": -2}}, "¹⁷O": {"I": "5/2", "γ/2π_MHz/T": -5.774, "Q_barn": -0.0256, "natural_abundance_percent": 0.038, "tests_on_radicals": {"with s-like spin": {"all_electron_a_in_HSE06_MHz": -275, "VASP's_error_percent": {"HSE06": 3, "r²SCAN": 15, "PBEsol": 6}}, "with pure p spin": {"all_electron_a_in_HSE06_MHz": -58.8, "VASP's_error_percent": {"HSE06": 5, "r²SCAN": 69, "PBEsol": 19}}, "VASP's_error_in_b_in_HSE06_percent": 2}}, "⁶⁷Zn": {"I": "5/2", "γ/2π_MHz/T": 2.669, "Q_barn": 0.122, "natural_abundance_percent": 4.1, "tests_on_radicals": {"with s-like spin": {"all_electron_a_in_HSE06_MHz": 577, "VASP's_error_percent": {"HSE06": -2, "r²SCAN": -1, "PBEsol": 0}}, "VASP's_error_in_b_in_HSE06_percent": 3}}}, "about_the_shells": "No symmetry was imposed on the runs. The approximate point group has those of the crystal's operations that keep the nearby atoms within 0.07 Å (0.2 Å in a flexible network, if its bonds match), and the main spins and their couplings within 15%, in HSE06 or on a mesh if one was run. Spins and tensors are averaged over it, since the supercell and its k-point often have less symmetry than the defect. Where they split like nuclei by more than that, the group found is too low. A shell is the nuclei of one element that lie about as far from the defect's middle and whose principal values match within about 5% of the largest, by symmetry or by chance. Its values are their mean, and its place, neighbours and axis are those of one of them. Only the defect's own atoms, those with the most spin and the most strongly coupled are given, and none that lies nearly as close to the defect's image in the next cell. The values are for one frozen structure, whose spin can be gathered on fewer atoms than ESR finds. A real centre that hops or tunnels between like distortions shows their average, and one on another of the host's sites may differ.", "approximate_point_group": "Cs", "shells": [{"nucleus": "¹⁴N", "count": 1, "role": "the defect's own and the one with the most spin in HSE06", "place_Å": "0.00 0.00 0.00", "neighbours": "1 O at 1.34 Å, 1 Ga at 1.91 Å and 1 In at 2.18 Å", "spin_on_each_atom": {"HSE06": 0.748, "DD-PBE0": 0.748, "r²SCAN": 0.739, "PBEsol": 0.686, "PBEsol on the mesh": 0.686}, "spin_in_its_sphere_in_HSE06": {"s": 0.02, "p": 0.494}, "isotropic_a_MHz": {"HSE06": 30.1, "DD-PBE0": 29.7, "r²SCAN": 52.8, "PBEsol": 19.0, "PBEsol on the mesh": 19.0}, "core's_part_of_a_in_HSE06_MHz": -38.4, "axial_b_MHz": {"HSE06": 38.4, "DD-PBE0": 38.4, "r²SCAN": 38.8, "PBEsol": 34.5, "PBEsol on the mesh": 34.5}, "principal_values_in_HSE06_MHz": [107, -9.64, -6.97], "axis_of_b_in_HSE06": "-0.50 0.87 0.00", "quadrupole_coupling_eQVzz/h_MHz": {"HSE06": -5.11, "DD-PBE0": -5.12, "r²SCAN": -5.1, "PBEsol": -4.47, "PBEsol on the mesh": -4.47}, "η_in_HSE06": 0.64}, {"nucleus": "¹¹⁵In", "count": 1, "place_Å": "-1.29 -0.74 -1.60", "from_the_nearest_atom_with_the_most_spin_Å": 2.18, "neighbours": "5 O at 2.16 to 2.19 Å and 1 N at 2.18 Å", "spin_on_each_atom": {"HSE06": -0.003, "DD-PBE0": -0.003, "r²SCAN": -0.004, "PBEsol": -0.002, "PBEsol on the mesh": -0.001}, "spin_in_its_sphere_in_HSE06": {"s": -0.005, "p": -0.005, "d": 0.002}, "isotropic_a_MHz": {"HSE06": -137, "DD-PBE0": -136, "r²SCAN": -149, "PBEsol": -136, "PBEsol on the mesh": -135}, "axial_b_MHz": {"HSE06": -3.78, "DD-PBE0": -3.77, "r²SCAN": -4.08, "PBEsol": -2.68, "PBEsol on the mesh": -2.67}, "principal_values_in_HSE06_MHz": [-145, -136, -131], "axis_of_b_in_HSE06": "0.52 0.30 0.80", "quadrupole_coupling_eQVzz/h_MHz": {"HSE06": 125, "DD-PBE0": 125, "r²SCAN": 120, "PBEsol": 122, "PBEsol on the mesh": 122}, "η_in_HSE06": 0.5}, {"nucleus": "¹¹⁵In", "count": 2, "place_Å": "2.23 -0.69 -1.77", "from_the_nearest_atom_with_the_most_spin_Å": 2.93, "neighbours": "6 O at 2.11 to 2.26 Å", "spin_on_each_atom": {"HSE06": 0.009, "DD-PBE0": 0.009, "r²SCAN": 0.009, "PBEsol": 0.012, "PBEsol on the mesh": 0.012}, "spin_in_its_sphere_in_HSE06": {"s": 0.005, "p": 0.005, "d": 0.004}, "isotropic_a_MHz": {"HSE06": 127, "DD-PBE0": 127, "r²SCAN": 151, "PBEsol": 176, "PBEsol on the mesh": 176}, "axial_b_MHz": {"HSE06": 7.99, "DD-PBE0": 8.02, "r²SCAN": 8.09, "PBEsol": 9.59, "PBEsol on the mesh": 9.62}, "principal_values_in_HSE06_MHz": [143, 120, 118], "axis_of_b_in_HSE06": "-0.49 0.57 0.66", "quadrupole_coupling_eQVzz/h_MHz": {"HSE06": 192, "DD-PBE0": 192, "r²SCAN": 184, "PBEsol": 184, "PBEsol on the mesh": 185}, "η_in_HSE06": 0.27}, {"nucleus": "⁶⁹Ga", "count": 1, "place_Å": "0.34 0.20 1.87", "from_the_nearest_atom_with_the_most_spin_Å": 1.91, "neighbours": "1 N at 1.91 Å and 4 O at 1.93 to 1.94 Å", "spin_on_each_atom": {"HSE06": 0.001, "DD-PBE0": 0.001, "r²SCAN": -0.001, "PBEsol": 0.003, "PBEsol on the mesh": 0.003}, "spin_in_its_sphere_in_HSE06": {"s": -0.006, "p": -0.005, "d": 0.005}, "isotropic_a_MHz": {"HSE06": -114, "DD-PBE0": -114, "r²SCAN": -126, "PBEsol": -111, "PBEsol on the mesh": -113}, "axial_b_MHz": {"HSE06": 2.37, "DD-PBE0": 2.37, "r²SCAN": 2.46, "PBEsol": 2.39, "PBEsol on the mesh": 2.38}, "principal_values_in_HSE06_MHz": [-118, -115, -110], "axis_of_b_in_HSE06": "-0.50 0.87 0.00", "quadrupole_coupling_eQVzz/h_MHz": {"HSE06": -34.9, "DD-PBE0": -35.0, "r²SCAN": -34.2, "PBEsol": -34.2, "PBEsol on the mesh": -34.1}, "η_in_HSE06": 0.13}, {"nucleus": "¹⁷O", "count": 1, "place_Å": "1.06 0.62 -0.53", "from_the_nearest_atom_with_the_most_spin_Å": 1.34, "neighbours": "1 N at 1.34 Å and 2 In at 2.15 Å", "spin_on_each_atom": {"HSE06": 0.185, "DD-PBE0": 0.185, "r²SCAN": 0.186, "PBEsol": 0.201, "PBEsol on the mesh": 0.201}, "spin_in_its_sphere_in_HSE06": {"s": 0.003, "p": 0.147}, "isotropic_a_MHz": {"HSE06": -17.5, "DD-PBE0": -17.2, "r²SCAN": -31.9, "PBEsol": -8.26, "PBEsol on the mesh": -8.24}, "core's_part_of_a_in_HSE06_MHz": 26.8, "axial_b_MHz": {"HSE06": -34.6, "DD-PBE0": -34.6, "r²SCAN": -34.1, "PBEsol": -35.4, "PBEsol on the mesh": -35.4}, "principal_values_in_HSE06_MHz": [-86.7, 18.4, 15.9], "axis_of_b_in_HSE06": "-0.50 0.87 0.00", "quadrupole_coupling_eQVzz/h_MHz": {"HSE06": 10.7, "DD-PBE0": 10.7, "r²SCAN": 10.5, "PBEsol": 10.4, "PBEsol on the mesh": 10.4}, "η_in_HSE06": 0.97}, {"nucleus": "¹⁷O", "count": 2, "place_Å": "3.79 0.24 -0.57", "from_the_nearest_atom_with_the_most_spin_Å": 3.84, "neighbours": "1 Zn at 1.99 Å and 3 In at 2.13 to 2.18 Å", "spin_on_each_atom": {"HSE06": 0.007, "DD-PBE0": 0.007, "r²SCAN": 0.009, "PBEsol": 0.013, "PBEsol on the mesh": 0.012}, "spin_in_its_sphere_in_HSE06": {"s": 0.001, "p": 0.006}, "isotropic_a_MHz": {"HSE06": -4.08, "DD-PBE0": -4.08, "r²SCAN": -4.84, "PBEsol": -4.82, "PBEsol on the mesh": -4.9}, "core's_part_of_a_in_HSE06_MHz": 0.98, "axial_b_MHz": {"HSE06": -1.38, "DD-PBE0": -1.38, "r²SCAN": -1.57, "PBEsol": -2.09, "PBEsol on the mesh": -2.04}, "principal_values_in_HSE06_MHz": [-6.84, -2.73, -2.67], "axis_of_b_in_HSE06": "0.95 0.22 0.20", "quadrupole_coupling_eQVzz/h_MHz": {"HSE06": 0.99, "DD-PBE0": 0.99, "r²SCAN": 0.98, "PBEsol": 0.92, "PBEsol on the mesh": 0.92}, "η_in_HSE06": 0.68}, {"nucleus": "¹⁷O", "count": 1, "place_Å": "-1.33 -0.75 2.09", "from_the_nearest_atom_with_the_most_spin_Å": 2.59, "neighbours": "2 Ga at 1.94 to 2.00 Å and 2 Zn at 1.96 Å", "spin_on_each_atom": {"HSE06": 0.002, "DD-PBE0": 0.002, "r²SCAN": 0.002, "PBEsol": 0.004, "PBEsol on the mesh": 0.004}, "spin_in_its_sphere_in_HSE06": {"p": 0.002}, "isotropic_a_MHz": {"HSE06": 3.5, "DD-PBE0": 3.48, "r²SCAN": 3.95, "PBEsol": 3.23, "PBEsol on the mesh": 3.25}, "core's_part_of_a_in_HSE06_MHz": 0.36, "axial_b_MHz": {"HSE06": -1.12, "DD-PBE0": -1.13, "r²SCAN": -1.31, "PBEsol": -1.29, "PBEsol on the mesh": -1.27}, "principal_values_in_HSE06_MHz": [5.1, 4.13, 1.25], "axis_of_b_in_HSE06": "-0.50 0.87 0.00", "quadrupole_coupling_eQVzz/h_MHz": {"HSE06": 1.63, "DD-PBE0": 1.64, "r²SCAN": 1.65, "PBEsol": 1.6, "PBEsol on the mesh": 1.59}, "η_in_HSE06": 0.75}, {"nucleus": "⁶⁷Zn", "count": 2, "place_Å": "-1.23 -2.60 1.44", "from_the_nearest_atom_with_the_most_spin_Å": 3.22, "neighbours": "4 O at 1.96 to 1.99 Å", "spin_on_each_atom": {"HSE06": 0.001, "DD-PBE0": 0.001, "r²SCAN": 0.001, "PBEsol": 0.002, "PBEsol on the mesh": 0.002}, "spin_in_its_sphere_in_HSE06": {"d": 0.001}, "isotropic_a_MHz": {"HSE06": -0.49, "DD-PBE0": -0.49, "r²SCAN": -0.37, "PBEsol": -0.11, "PBEsol on the mesh": -0.13}, "axial_b_MHz": {"HSE06": 0.15, "DD-PBE0": 0.15, "r²SCAN": 0.16, "PBEsol": 0.17, "PBEsol on the mesh": 0.17}, "principal_values_in_HSE06_MHz": [-0.71, -0.57, -0.19], "axis_of_b_in_HSE06": "0.56 0.72 -0.42", "quadrupole_coupling_eQVzz/h_MHz": {"HSE06": 8.04, "DD-PBE0": 8.05, "r²SCAN": 7.91, "PBEsol": 7.89, "PBEsol on the mesh": 7.92}, "η_in_HSE06": 0.41}], "agreement_between_methods": {"about": "Each is against HSE06. The overlap is 1 − Σ|s − s′|/Σ(|s| + |s′|) over all atoms, and is 1 where their spins are the same. The counts and the mean are over the shells above that have a principal value of 5 MHz or more in HSE06, and the mean is of the changes' sizes, in the principal value whose axis lies nearest to that of HSE06's largest. DD-PBE0 has nearly HSE06's share of exact exchange in this host, so their agreement is little test.", "DD-PBE0": {"overlap_of_the_atoms'_spins": 1.0, "shells_with_the_same_sign_of_a": "7 of 7", "same_strongest_shell": true, "mean_change_in_the_largest_principal_value_percent": 0}, "r²SCAN": {"overlap_of_the_atoms'_spins": 0.99, "shells_with_the_same_sign_of_a": "7 of 7", "same_strongest_shell": false, "mean_change_in_the_largest_principal_value_percent": 15}, "PBEsol": {"overlap_of_the_atoms'_spins": 0.94, "shells_with_the_same_sign_of_a": "7 of 7", "same_strongest_shell": false, "mean_change_in_the_largest_principal_value_percent": 15}}, "host_crystal": {"space_group": "P2/m", "primitive_cell_Å": ["6.6346 0.0248 0.0275", "-1.6479 2.8543 0.0000", "1.6985 0.9806 8.6074"], "supercell_matrix": [[-2, -3, 1], [0, 3, -1], [-1, -3, -1]], "nearest_image_Å": 13.2}, "run_times": ["a rough start in PBEsol or PBEsol+U, an HSE06 relaxation, and the couplings in HSE06 and then in the three other methods, and in PBEsol on a mesh, in VASP (169 atoms): 18,787 s on 32 vCPUs (AMD EPYC)."]}